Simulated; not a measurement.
{"formula": "CoTi3V2(PO4)6", "space_group": "P1", "property": "Bader charges", "method": {"name": "r²SCAN+U (U = 2.3 eV on Co, 1.4 eV on Ti and 1 eV on V), with Bader's analysis of the density", "program": "our DFT code", "known_error": "In our tests on over 100 crystals, our DFT code's and VASP's mean charges of an element differed by 0.01 e in the median, and by about 0.3 e at most, in perchlorates, where our DFT code's match a calculation with all the electrons."}, "notes": ["Sites are numbered by element in the order of the structure's list, and are given only where an element's atoms differ by 0.05 e or more.", "A Bader charge is not an oxidation state: in a salt it's usually smaller, and in an alloy it also counts how the atoms share the space.", "Our own script averages the atoms' charges, and gives any maximum of the density on a bond between two like atoms of a non-metal or metalloid to those atoms.", "The remaining notes are on the crystal's structure and ground state.", "In our tests on oxides, the gap in r²SCAN with a U missed measured ones by 0.5 eV on average, and was about as often too wide as too narrow.", "r²SCAN+U can choose the wrong magnetic order, or give one to a crystal that really has none.", "With a U, an order of the d orbitals can distort a crystal far more than it really does."], "caution": "The crystal's structure or ground state is in some doubt; see the notes after the results.", "values": {"mean_charges_e": {"Co": 1.53, "Ti": 2.47, "V": 1.66, "P": 3.9, "O": -1.49}, "charges_of_unlike_sites_e": {"O1": -1.53, "O2": -1.5, "O3": -1.53, "O4": -1.43, "O5": -1.53, "O6": -1.5, "O7": -1.5, "O8": -1.43, "O9": -1.45, "O10": -1.5, "O11": -1.5, "O12": -1.45, "O13": -1.44, "O14": -1.5, "O15": -1.5, "O16": -1.45, "O17": -1.45, "O18": -1.53, "O19": -1.5, "O20": -1.53, "O21": -1.45, "O22": -1.53, "O23": -1.5, "O24": -1.43}, "mean_basin_volumes_Å3": {"Co": 8.8, "Ti": 6.9, "V": 11.7, "P": 2.8, "O": 15.2}}, "structure": {"cell": {"a": 8.476, "b": 8.483, "c": 8.483, "alpha": 60.76, "beta": 60.73, "gamma": 60.8}, "sites": [["Co", "1a", 0, 0, 0], ["Ti", "1a", 0.2113, 0.2146, 0.2153], ["Ti", "1a", 0.5024, 0.505, 0.5065], ["Ti", "1a", 0.7144, 0.718, 0.7179], ["V", "1a", 0.3586, 0.3612, 0.3624], ["V", "1a", 0.8568, 0.8608, 0.8609], ["P", "1a", 0.104, 0.4027, 0.8154], ["P", "1a", 0.3149, 0.9046, 0.6076], ["P", "1a", 0.3989, 0.8136, 0.109], ["P", "1a", 0.6047, 0.3181, 0.9053], ["P", "1a", 0.8108, 0.1081, 0.4026], ["P", "1a", 0.9022, 0.6072, 0.3187], ["O", "1a", 0.0444, 0.2509, 0.8428], ["O", "1a", 0.0996, 0.447, 0.3031], ["O", "1a", 0.1233, 0.9039, 0.7635], ["O", "1a", 0.1689, 0.3562, 0.9796], ["O", "1a", 0.2471, 0.839, 0.0504], ["O", "1a", 0.2663, 0.433, 0.6186], ["O", "1a", 0.2992, 0.1021, 0.4477], ["O", "1a", 0.3514, 0.9787, 0.1731], ["O", "1a", 0.3776, 0.7508, 0.5237], ["O", "1a", 0.4303, 0.617, 0.2708], ["O", "1a", 0.4448, 0.3014, 0.1031], ["O", "1a", 0.476, 0.8618, 0.673], ["O", "1a", 0.5202, 0.3807, 0.7519], ["O", "1a", 0.5963, 0.8061, 0.9472], ["O", "1a", 0.6138, 0.2696, 0.4346], ["O", "1a", 0.6691, 0.4801, 0.8621], ["O", "1a", 0.748, 0.5235, 0.3814], ["O", "1a", 0.7615, 0.1276, 0.9033], ["O", "1a", 0.8023, 0.9467, 0.6005], ["O", "1a", 0.8379, 0.0502, 0.25], ["O", "1a", 0.8589, 0.6727, 0.4799], ["O", "1a", 0.902, 0.763, 0.1272], ["O", "1a", 0.9431, 0.6005, 0.8065], ["O", "1a", 0.9752, 0.1728, 0.3565]], "relaxed_in": "r²SCAN+U (U = 2.3 eV on Co, 1.4 eV on Ti and 1 eV on V)", "starting_structure": "a calculated one from the Materials Project"}, "ground_state": {"method": "r²SCAN+U", "program": "our DFT code", "energy_above_hull_meV_per_atom": 27, "magnetic_order": "ferromagnetic", "kind_of_order_is_decided_in_this_method": false}, "notes_on_the_results": {"notes": ["The remaining notes are on the crystal's structure and ground state.", "The crystal's structure is within 0.1 Å of space group R3.", "The crystal's relaxation began in space group R3 with 36 atoms in the primitive cell, and didn't keep that symmetry.", "The lowest calculated mixture of competing phases rests on the fitted energy of Co, with which that metal's compounds are usually off by 0.1 eV for each of its atoms, and seldom by over 0.3. Alloys and other metal-rich compounds of Co are left out in r²SCAN+U, and one of them might lower the mixture.", "The magnetic order is undecided, since the lowest states are too close to rank with confidence."]}, "run_times": {"this_property": ["Our DFT code, r²SCAN+U single point with Bader charges (36 atoms, 120 k-points, spin-polarised): 3.9 min on 16 vCPUs (AMD EPYC)."]}}